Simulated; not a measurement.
{"formula": "NiPtZn3Sn2", "space_group": "P6_3/mmc", "property": "dilute substitutional solute", "of": {"solute": "Y"}, "method": {"name": "r²SCAN supercell, relaxed in a fixed cell and corrected for its strain", "program": "dft", "known_error": "In pure non-magnetic metals, plain r²SCAN missed 22 measured heats of solution by 0.13 eV on average and up to 0.5, 32 changes of volume by 0.6 Å³ and up to 3.8, with transition metals' the worst, and 18 bindings with a vacancy by 0.07 eV and up to 0.2, and all three heats at saturation were 0.3 to 0.7 eV too high; no compound was checked."}, "notes": ["One atom of Y took the place of one of Sn or Zn or Pt or Ni in a supercell of 98 atoms that repeats every 11.2 Å, and the atoms were relaxed in the fixed cell. Each of five unlike sites was calculated.", "An element's sites are numbered in the order in which the structure lists them.", "The values leave out spin–orbit coupling."], "structure": {"cell": {"a": 4.224, "c": 15.436}, "sites": [["Ni", "2c", "1/3", "2/3", 0.25], ["Pt", "2a", 0, 0, 0], ["Zn", "2d", "1/3", "2/3", 0.75], ["Zn", "4e", 0, 0, 0.1716], ["Sn", "4f", "1/3", "2/3", 0.0797]], "relaxed_in": "r²SCAN", "starting_structure": "a calculated one, made by putting other elements into a structure from the Materials Project or the Crystallography Open Database and relaxing it with the learned potential PET-OMat"}, "values": {"replaces": "Sn", "heat_of_solution_from_its_element_eV": -1.05, "chemical_potential_of_the_replaced_atom_for_that_heat_from_its_element_eV": -0.09, "heat_of_solution_at_saturation_eV": 1.08, "change_of_volume_Å3_per_solute_atom": 6.3}, "ground_state": {"method": "r²SCAN", "program": "dft", "energy_above_hull_meV_per_atom": 7, "magnetic_order": "none"}, "notes_on_the_results": {"notes": ["Its heat of solution on Sn is −1.05 eV, counted from hcp Y (space group P6_3/mmc, ferromagnetic in r²SCAN, unlike the real metal; the moments lower that metal by about 40 meV per Y atom), so dissolving it gives off heat. That is for the growth of the host that favours the solute most, with a chemical potential, counted from the element at 0 K, of −0.09 eV for Sn, in equilibrium with solid Ni₂Zn₃Sn₂ (structure by analogy), solid Ni₁₆Zn₅₃ from the Materials Project and solid NiZn from the Materials Project. The heat would be −0.14 eV on Zn1, 0.34 eV on Zn2, 1.11 eV on Pt and 1.40 eV on Ni, in the growth that favours each. So those differences needn't be site preferences. The Y prefers the site of Sn to that of Zn1 by 0.93 eV where the host is grown poorest in Sn, the site of Sn to that of Zn1 by 0.94 eV where it is poorest in Zn, and the site of Sn to that of Zn1 by 0.89 eV where it is poorest in Pt or Ni. At saturation the heat on Sn is 1.08 eV, with chemical potentials, counted from the elements at 0 K, of −2.13 eV for Y and −0.09 eV for Sn, in equilibrium with solid Ni₂Zn₃Sn₂ (structure by analogy), solid Pt₂Zn₃Sn₂ from the Materials Project, solid Ni₁₆Zn₅₃ from the Materials Project, solid YPtSn (structure by analogy) and solid NiZn from the Materials Project. That heat depends on how stable solid Ni₂Zn₃Sn₂ and solid YPtSn really are, for which only a predicted structure was used. The higher the heat at saturation, the less dissolves.", "With the Y on Sn, relaxing moves the nearest atoms: 1 Ni by under 0.01 Å; 3 Pt by 0.11 Å outwards; 3 Zn by 0.05 Å outwards. The Y ends 0.18 Å off the site, and as nearest neighbours has 3 Pt at 2.77 Å, 1 Ni at 2.81 Å and 3 Zn at 2.97 Å. By the cell's stress and the host's bulk modulus, each atom of Y would swell the crystal by 6.3 Å³, or 37% of a mean atom's volume. This state has no moments, and no run started with one on the solute.", "On Zn1 the Y would change the volume by +14.2 Å³, ends 0.87 Å off the site, and has 3 Ni at 2.69 Å, 6 Zn at 2.81 to 3.13 Å and 3 Sn at 3.10 Å. On Zn2 it would change the volume by +19.1 Å³, and has 4 Zn at 2.64 to 2.90 Å, 1 Pt at 2.73 Å, 3 Ni at 2.77 Å and 3 Sn at 2.98 Å. On Pt it would change the volume by +22.0 Å³, and has 2 Zn at 2.79 Å and 6 Sn at 2.97 Å. On Ni it would change the volume by +18.7 Å³, ends 2.44 Å off the site, and has 2 Ni at 2.77 Å, 7 Zn at 2.79 to 3.31 Å and 3 Sn at 3.00 to 3.14 Å.", "No site between the atoms was calculated. Each cell was relaxed again after the Y had been pushed 0.3 Å off its place, so that no symmetry could hold it. That lowered the cell's energy by 0.20 eV for the lone Y on Zn1 and 1.10 eV for the lone Y on Ni, and the results above are for those forms. A lower form may still have been missed. Zero-point motion and the entropy of vibrations are left out."]}, "run_times": {"this_property": ["Choice of a supercell: 2 s on 16 vCPUs (AMD EPYC).", "r²SCAN single point, 17 runs: from 11 s (14 atoms, 756 k-points) to 15 min (98 atoms, 108 k-points) on 16 vCPUs, summing to 83 min.", "r²SCAN relaxation in a fixed cell, 17 runs (98 atoms, 18 k-points): from 76 s (4 steps) to 22 min (17 steps) on 16 vCPUs (Intel Xeon), summing to 95 min.", "Together these used 47 vCPU-hours.", "Its runs, timed or not, include those on the perfect crystal, but not any shared ones behind its elements' energies and its competing phases."]}}